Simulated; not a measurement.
{"formula": "AgCu2TiS4", "space_group": "I-42m", "property": "relaxed structure and formation energy", "method": {"name": "r²SCAN", "program": "dft", "known_error": "On compounds other than oxides and halides in our tests, it missed measured formation enthalpies by 0.06 eV per atom and volumes by 1.6% on average. Its competing phases and elements may have used any of our builds. Put on one zero, their energies agreed within 0.13 meV per atom in nine of ten, but about one magnetic run in fifty ended in another state."}, "notes": ["A learned potential took the relaxation's first steps, and DFT finished it. No distortion of lower symmetry was looked for, except any that an order of spins or orbitals brings, so the crystal may be unstable against one.", "The hull is built from a list of measured and predicted phases of these elements, in the same method. Most of those were relaxed by a learned potential and then loosely by DFT, which in a few left the potential's cell as it was.", "In our tests the cohesive energies of 22 transition metals missed by 0.4 eV per atom on average, and a compound carries its elements' errors in proportion.", "The states at the Fermi level are averaged over about 0.1 eV.", "Our list of phases has no other structure of this formula, so none was compared."], "caution": "Some of these results are doubtful; see the notes after them.", "structure": {"cell": {"a": 5.423, "c": 10.731}, "sites": [["Ag", "2a", 0, 0, 0], ["Cu", "4d", 0, 0.5, 0.25], ["Ti", "2b", 0, 0, 0.5], ["S", "8i", 0.2315, 0.2315, 0.366]], "relaxed_in": "r²SCAN", "before_relaxation": {"source": "a calculated one from the Alexandria database", "space_group": "I-42m", "cell": {"a": 5.449, "c": 10.848}, "sites": [["Ag", "2a", 0, 0, 0], ["Cu", "4d", 0, 0.5, 0.25], ["Ti", "2b", 0, 0, 0.5], ["S", "8i", 0.2309, 0.2309, 0.3662]]}}, "values": {"formation_energy_eV_per_atom": -0.678, "energy_above_hull_meV_per_atom": 52, "cohesive_energy_eV_per_atom": 4.07, "band_gap_eV": 0.0, "states_at_fermi_level_per_eV_per_atom": 0.74, "unenhanced_sommerfeld_coefficient_mJ_per_K2_per_mol_of_atoms": 1.74, "density_g_per_cm3": 4.33, "volume_Å3_per_atom": 19.72, "magnetic_order": "ferromagnetic", "kind_of_order_is_decided_in_this_method": true, "net_moment_μB_per_formula_unit": 0.82, "dimensions_of_bonding": 3, "is_polar": false, "nearest_neighbours_Å": {"Ti–S": 2.28, "Cu–S": 2.29, "Ag–S": 2.51}, "neighbours": {"Ag": "4 S at 2.51 Å [AgS₄ tetrahedron]", "Cu": "4 S at 2.29 Å [CuS₄ tetrahedron, angles 107 to 114°]", "Ti": "4 S at 2.28 Å [TiS₄ tetrahedron, angles 102 to 113°]", "S": "1 Ti at 2.28 Å, 2 Cu at 2.29 Å and 1 Ag at 2.51 Å"}, "shortest_distances_of_other_pairs_Å": {"Ag–Cu": 3.81, "Cu–Ti": 3.81, "Ag–Ti": 3.83, "Cu–Cu": 3.83}, "lowest_mixture_of_other_formulas": [{"formula": "AgCu3TiS4", "space_group": "P-43m", "share_of_atoms": 0.716, "formation_energy_eV_per_atom": -0.71, "structure_is_from": "our own calculations"}, {"formula": "CuTi4S8", "space_group": "F-43m", "share_of_atoms": 0.148, "formation_energy_eV_per_atom": -1.427, "structure_is_by_analogy": true}, {"formula": "AgS2", "space_group": "Pa-3", "share_of_atoms": 0.136, "formation_energy_eV_per_atom": -0.08, "structure_is_by_analogy": true}], "energy_above_that_mixture_meV_per_atom": 52}, "notes_on_the_results": {"notes": ["Through its 4 S, Ag shares corners with 8 Cu and 4 Ti. Through its 4 S, Cu shares corners with 4 Ag, 4 Cu (Cu–S–Cu 114°) and 4 Ti. Through its 4 S, Ti shares corners with 4 Ag and 8 Cu.", "The formation energy is relative to fcc Ag, fcc Cu, ω-Ti (lower in r²SCAN than its usual form) and orthorhombic S₈.", "DFT often gives a metal weak moments that the real one lacks, so this one's may not be real."]}, "run_times": {"relaxation_and_ground_state": ["The learned potential PET-MAD, first guess at the structure, which DFT may not use (8 atoms): 11 s on 4 vCPUs (AMD EPYC).", "r²SCAN single point, 14 runs: from 12 s (8 atoms, 75 k-points, spin-polarised, light settings) to 93 s (16 atoms, 100 k-points, spin-polarised, light settings) on 4 vCPUs, summing to 7.3 min.", "r²SCAN single point, 2 runs (16 atoms, 128 k-points, spin-polarised, light settings): 15 to 23 s each on 16 vCPUs (AMD EPYC).", "r²SCAN relaxation (8 atoms, 245 k-points, spin-polarised, 5 steps): 15 s on 16 vCPUs (AMD EPYC).", "r²SCAN single point with band energies (8 atoms, 600 k-points, bands at 153 k-points, spin-polarised): 18 s on 16 vCPUs (AMD EPYC).", "r²SCAN single point with band energies (8 atoms, 600 k-points, bands at 7 k-points, spin-polarised): 34 s on 4 vCPUs (AMD EPYC).", "Together these used 51 vCPU-minutes."]}}